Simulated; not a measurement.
{"formula": "TeO2", "space_group": "P4_12_12", "property": "a dopant's or impurity's charge states, levels and formation energy", "of": {"defect": "interstitial Ar"}, "series": ["Guests between the atoms in TeO2 (P4_12_12)", "Ar between the atoms in different crystals"], "results": {"r²SCAN": {"method": {"name": "r²SCAN supercell at one k-point, searched from several starting structures in PBEsol, corrected for its size, and set against HSE06's band edges", "program": "VASP 6.6.1 for the supercells and the alignment of the band edges, and our DFT code for the host's permittivities, gap in HSE06 and competing phases, with our own scripts for the search, the relaxations and the size correction", "known_error": "As it's run here, against 10 measured levels of interstitials (all in Si or Ge), this method was 0.08 eV off on average, or 7% of the gap (18% at worst), where guessing mid-gap is 27% off. Any that it didn't find in the gap (2) count as at its edge. That passed our mark. The tests of the method as it's run here weren't blind: the calculation, and our rules for which values count, were refined after results on those cases had been seen, though nothing was fitted to them. Formation energies were checked only for 8 interstitial 3d metals in Si, and were 0.43 eV (16%) from measured ones on average, and mostly too low.", "formation_energies": "They are VASP's, and aren't shifted to our DFT code's, since no repeat in that code gave one. Only one of the host's elements is set by our DFT code's formation energy of the host. VASP's PAW files here are lighter, and on 247 binary compounds such files' formation energies differed from our DFT code's by 2% on average, but by up to 0.6 eV an ion in oxides."}, "values": {"stable_charges": null, "transition_levels": null, "formation_energy_with_fermi_level_at_valence_band_top_eV": null, "formation_energy_with_fermi_level_in_mid_gap_eV": null}}, "HSE06": {"method": {"name": "HSE06 supercell at one k-point, with the atoms relaxed from where r²SCAN left them after a search in PBEsol, and also from where the other hybrid did, and corrected for its size", "program": "Our DFT code, after the semilocal runs in VASP 6.6.1, with our own scripts for the search, the relaxations and the size correction", "known_error": "As it's run here, against 9 measured levels of interstitials (all in Si or Ge), this method was 0.13 eV off on average, or 12% of the gap (28% at worst), where guessing mid-gap is 26% off. Any that it didn't find in the gap (2) count as at its edge. That missed our pass mark, since it lacked over a fifth of the levels. It gave no value for 1 more. The tests of the method as it's run here weren't blind: the calculation, and our rules for which values count, were refined after results on those cases had been seen, though nothing was fitted to them."}, "values": {"stable_charges": null, "transition_levels": null}}, "DD-RSH-CAM": {"method": {"name": "DD-RSH-CAM supercell at one k-point, with the atoms relaxed from where r²SCAN left them after a search in PBEsol, and also from where the other hybrid did, and corrected for its size", "program": "Our DFT code, after the semilocal runs in VASP 6.6.1, with our own scripts for the search, the relaxations and the size correction", "known_error": "As it's run here, against 9 measured levels of interstitials (all in Si or Ge), this method was 0.23 eV off on average, or 20% of the gap (54% at worst), and mostly too high, where guessing mid-gap is 26% off. Any that it didn't find in the gap (2) count as at its edge. That missed our pass mark, since it lacked over a fifth of the levels. It gave no value for 1 more. The tests of the method as it's run here weren't blind: the calculation, and our rules for which values count, were refined after results on those cases had been seen, though nothing was fitted to them."}, "values": {"stable_charges": null, "transition_levels": null}}}, "agreement": "No functional gave this defect settled charges or levels, so there are none to compare.", "explaining_quantities": {"about": "These are for the first supercell, and the charges that came out stable, except those whose energy is only an estimate. Each functional relaxes from the last one's structure, and stops once it's predicted to gain under 8 meV more (16 in r²SCAN, after its first step), so distances may be a few hundredths of an Å off its own minimum, or still the last one's. One k-point can split bonds that should be equal, by as much as 6% for a soft centre in a narrow gap, and so a splitting of that size doesn't show a real distortion. A guest's move off its site may be false too. Orbitals are Kohn–Sham ones at the supercell's one k-point, which misses the band edges, and count from that functional's own valence-band top with no correction for the cell's charge, so they aren't transition levels. The nearest atoms needn't all be bonded.", "host_band_edges_on_r²SCAN's_structure_with_the_mean_potentials_aligned": {"r²SCAN": {"valence_band_top_eV": 0.0, "conduction_band_bottom_eV": 3.41}, "HSE06": {"valence_band_top_eV": -0.56, "conduction_band_bottom_eV": 3.61}}, "r²SCAN": {"moments_and_shares": "within VASP's atomic spheres", "by_charge": {"0": {"is_settled": false, "nearest_atoms_Å": {"O": [2.55, 2.58, 2.66, 2.69, 2.79, 2.85], "Te": [2.68, 2.81, 3.13]}, "largest_move_of_a_host_atom_Å": 0.8, "the_cell's_moment_μB": 0, "highest_filled_orbital": {"eV": 0.12, "percent_on_the_guest": 2}, "lowest_empty_orbital": {"eV": 3.63, "percent_on_the_guest": 0}}}}, "HSE06": {"moments_and_shares": "Hirshfeld's and Voronoi's, in our DFT code", "by_charge": {"+2": {"is_settled": false, "nearest_atoms_Å": {"O": [2.63, 2.73, 2.88, 2.92, 3.05, 3.06, 3.09], "Te": [2.77, 2.87, 3.17, 3.25]}, "largest_move_of_a_host_atom_Å": 2.58, "the_cell's_moment_μB": 0, "highest_filled_orbital": {"eV": 0.09, "percent_on_the_guest": 0}, "lowest_empty_orbital": {"eV": 3.58, "percent_on_the_guest": 0}}, "0": {"is_settled": false, "nearest_atoms_Å": {"O": [2.58, 2.61, 2.72, 2.77, 2.79, 2.93], "Te": [2.72, 2.83, 3.12]}, "largest_move_of_a_host_atom_Å": 0.99, "the_cell's_moment_μB": 0, "highest_filled_orbital": {"eV": 0.04, "percent_on_the_guest": 2}, "lowest_empty_orbital": {"eV": 4.37, "percent_on_the_guest": 1}}}}, "DD-RSH-CAM": {"moments_and_shares": "Hirshfeld's and Voronoi's, in our DFT code", "by_charge": {"+2": {"is_settled": false, "nearest_atoms_Å": {"O": [2.64, 2.75, 2.9, 2.92, 3.04, 3.04, 3.08, 3.29], "Te": [2.78, 2.86, 3.19, 3.24]}, "largest_move_of_a_host_atom_Å": 2.64, "the_cell's_moment_μB": 0, "highest_filled_orbital": {"eV": 0.1, "percent_on_the_guest": 0}, "lowest_empty_orbital": {"eV": 4.52, "percent_on_the_guest": 1}}, "0": {"is_settled": false, "nearest_atoms_Å": {"O": [2.58, 2.61, 2.72, 2.78, 2.78, 2.93], "Te": [2.73, 2.86, 3.07]}, "largest_move_of_a_host_atom_Å": 0.96, "the_cell's_moment_μB": 0, "highest_filled_orbital": {"eV": 0.0, "percent_on_the_guest": 2}, "lowest_empty_orbital": {"eV": 5.14, "percent_on_the_guest": 1}}}}}, "structure": {"host": {"relaxed_in": "r²SCAN", "relaxed_by": "our DFT code", "cell": {"a": 4.844, "c": 7.703}, "sites": [["Te", "4a", 0.0299, 0.0299, 0], ["O", "8b", 0.1388, 0.2619, 0.1841]], "starting_structure": "a measured one from the Crystallography Open Database"}, "defect_in_r²SCAN": {"supercell_vectors_Å": [[-9.689, 0.0, 0.0], [0.0, -9.689, 0.0], [-4.844, -4.844, 7.703]], "the_16_nearest_atoms_from_the_guest_by_charge_Å": {"0, not settled": [["O", -0.42, -1.56, -1.97], ["O", 1.78, -1.85, 0.31], ["O", -1.24, 1.26, 1.99], ["Te", -2.38, -0.4, 1.18], ["O", 2.47, 0.84, -0.64], ["O", 1.71, 0.25, 2.18], ["Te", 0.77, 2.4, -1.24], ["O", -2.75, 0.7, -0.31], ["Te", 3.01, -0.17, 0.86], ["Te", 1.01, -2.89, -1.06], ["Te", 0.34, 1.88, 2.79], ["Te", -1.69, -0.61, -2.92], ["O", 1.22, 3.23, 0.38], ["O", -0.06, 0.73, -3.43], ["O", -1.03, -1.48, 3.29], ["O", -0.75, -3.39, 1.42]]}}}, "notes": {"on all the methods": ["Charges from +2 to −2 were calculated, in a supercell of 48 atoms whose images lie 9.7 Å apart. There, at one mean-value k-point, away from Γ, VASP relaxed 17 defect structures with PBEsol, and then, with r²SCAN, the best at each charge that the defect held. A relaxation stops, often at its first step in the second functional, once it is predicted to gain under 4 meV more in the first or 8 meV in the second (16 after its first step), and that gain is counted. One that runs out of steps may have up to 50 meV left. The size correction (after Kumagai and Oba) uses a static permittivity of 19 to 24 by axis.", "At a charge of +2 and −2 at least one starting structure didn't settle, or moved atoms too far out for this cell, and is left out.", "Only its likeliest places were calculated, so a lower one may have been missed.", "A guest that takes a host atom's site, and leaves that atom between the others, can count as this defect too, but the search often misses such forms. The values aren't compared with those of the two as separate defects, which may cost less.", "Only the nearest neighbours are listed, so longer bonds may be left out.", "Every value leaves out spin–orbit coupling, which in r²SCAN narrows the host's gap by 0.09 eV (3%).", "The host was relaxed with its symmetry kept. On a coarser k-mesh that both codes took, VASP's gap with the supercell's PAW files differs from our DFT code's in HSE06 by +0.014 eV (+0.3%), and in DD-RSH-CAM by −0.061 eV (−1.2%). The conduction-band bottom is set by our DFT code's gap, so depths below it from VASP's cells would change by as much against VASP's own.", "DD-RSH-CAM's share of exact exchange comes from the electronic permittivity in r²SCAN, and wasn't made self-consistent. Fitted to the screening in the random-phase approximation on r²SCAN's bands, its inverse range is 1.34 Å⁻¹.", "The search can miss a lower structure. In the quickest 59 settled defects of a random sample, twelve further random starting structures at each charge that they held lowered the least energy at some Fermi level by over 0.1 eV in 8, in r²SCAN's first supercell, and by up to 1.3 eV (26% of that gap). This record's search had no such random structures.", "To scale any error here, 0.1 eV is 2.4% of this crystal's gap in HSE06. The tests and other runs of ours that the methods' notes cite mostly used earlier builds of the programs."], "on r²SCAN": ["The band edges are HSE06's, by our DFT code, 4.2 eV apart, with the top placed by VASP. Aligned by the mean electrostatic potential, HSE06's valence-band top lies 0.56 eV below r²SCAN's, and its conduction-band bottom 0.20 eV above r²SCAN's, whose gap is 3.41 eV with the supercell's settings. Unless it is said below, a deep level stays put while those edges move, so its depth changes by that edge's shift.", "The defect's levels aren't settled, since at a charge of +2 and −2 a rearrangement reached the far half of the cell. Started from the same rearrangement, the perfect supercell gains nothing that matters in PBEsol, so the rearrangement is the defect's own, and reaches too far for this cell.", "The study goes on without counting those runs of the defect, so none of the numbers below is settled. That leaves no calculated state at a charge of −2, though one there may be stable. It may lie far lower, so any formation energy below may be far too high, and any charge beyond those that were calculated is a guess. The states that are counted give no level in the gap.", "At a charge of 0, it has 6 O at 2.55 to 2.85 Å and 2 Te at 2.68 to 2.81 Å, and 2 O atoms have moved 0.6 to 0.8 Å away from it.", "Formation energy, not settled: 4.28 eV with the Fermi level in mid-gap (4.28 eV at the valence-band top and 4.28 eV at the conduction-band bottom), under the conditions of growth that favour the defect most, with a chemical potential, counted from the element at 0 K, of 0.00 eV for Ar, in equilibrium with elemental Ar.", "These further numbers aren't settled. States at a charge of +2 and −2 aren't counted, since a rearrangement reached the far half of the cell. If they are counted, then by r²SCAN's own states, at +2, +1, 0 and −2, (+2/0) lies 1.01 eV above the valence-band top, and (0/−2) lies 1.17 eV below the conduction-band bottom.", "The chemical potentials rest on energies at 0 K in r²SCAN, by our DFT code, of the elements, the host and any competing phases, each relaxed within its symmetry and searched for lower magnetic states in small cells. Those phases were picked from lists of known and predicted crystals by earlier calculations and learned potentials' estimates, so one may have been missed. Unmeasured cells that seem to be only the host with a little of the guest weren't counted."], "on HSE06": ["Where this defect is positive, the Ar atom itself probably stays neutral, and the carriers lie mostly on the host's atoms, so those levels aren't Ar's own. It wasn't tested whether the same distortion would hold them without the Ar, and no barrier to it was calculated.", "The defect's levels aren't settled, since at a charge of +2 and −2 a rearrangement reached the far half of the cell. Started from the same rearrangement, the perfect supercell gains nothing that matters in PBEsol, so the rearrangement is the defect's own, and reaches too far for this cell. The study goes on without counting those runs of the defect, so none of the numbers below is settled. That leaves no calculated state at a charge of −2, though one there may be stable. It may lie far lower, so any formation energy below may be far too high, and any charge beyond those that were calculated is a guess.", "Our DFT code then relaxed the perfect cell and six of the defect's structures in HSE06, on the same lattice. The perfect cell's atoms moved by up to 0.02 Å, which gained 0.09 eV, and the defect's structures were given the same moves beforehand. The valence-band top and the gap of 4.20 eV are HSE06's by our DFT code for the crystal's own cell, whose atoms were relaxed likewise, but on a k-mesh and with its symmetry kept. That widened the gap by 0.03 eV.", "At each structure's end our DFT code searched for a lower electronic state, with the net spin free. The atoms were held in that search, so it can miss a state that is lower only once they have moved. For the states that count it found none more than 0.03 eV lower.", "At a charge of 0 the defect was also relaxed from the structure and spin that it has in DD-RSH-CAM, which gave the state that counts, whose gain on relaxing is from there.", "As the Fermi level rises through the gap, the defect's charge goes from +2 to 0. (+2/0) isn't settled: at a charge of +1, its electron might trap itself in so polar a crystal, and no distortion that would trap it was calculated. Whatever that state's energy, the charges +2 and 0 cross 1.43 eV above the valence-band top and 2.77 eV below the conduction-band bottom. The charge of 0 may not be stable at all, since the state at a charge of +1 may lie lower.", "Counting from the valence-band top, the study from r²SCAN's energies, in HSE06's gap of 4.17 eV on r²SCAN's structure, has no level in the gap.", "At a charge of 0, it has 6 O at 2.58 to 2.93 Å and 3 Te at 2.72 to 3.12 Å, and one O atom has moved 1.0 Å away from it. At a charge of +2, it has 7 O at 2.63 to 3.09 Å and 3 Te at 2.77 to 3.17 Å, and one O atom has moved 2.6 Å away from it.", "The defect's own relaxation in HSE06 gained 2.53 eV at +2 and 0.04 eV at 0.", "These further numbers aren't settled. A state at a charge of +1 isn't counted, since a carrier is held only weakly or loosely, and a distortion that wasn't calculated might trap it. States at a charge of +2 and −2 aren't counted, since a rearrangement reached the far half of the cell before the hybrid's own relaxation. If they are counted, then by HSE06's own states, at +2, +1, 0 and −2, the metastable (+2/+1) lies 1.64 eV below the conduction-band bottom, (0/−2) lies 1.23 eV below the conduction-band bottom, the uncounted state at a charge of +2 misses being stable by 1.04 eV and the uncounted state at a charge of +1 misses being stable by 1.13 eV.", "At a charge of +2 it has in effect taken one O's site in the first supercell, so the atom without a site is the host's."], "on DD-RSH-CAM": ["Where this defect is positive, the Ar atom itself probably stays neutral, and the carriers lie mostly on the host's atoms, so those levels aren't Ar's own. It wasn't tested whether the same distortion would hold them without the Ar, and no barrier to it was calculated.", "The defect's levels aren't settled, since at a charge of +2 and −2 a rearrangement reached the far half of the cell. Started from the same rearrangement, the perfect supercell gains nothing that matters in PBEsol, so the rearrangement is the defect's own, and reaches too far for this cell. The study goes on without counting those runs of the defect, so none of the numbers below is settled. That leaves no calculated state at a charge of −2, though one there may be stable. It may lie far lower, so any formation energy below may be far too high, and any charge beyond those that were calculated is a guess.", "Our DFT code then relaxed the perfect cell and seven of the defect's structures in DD-RSH-CAM, on the same lattice. The perfect cell's atoms moved by up to 0.05 Å, which gained 0.74 eV, and the defect's structures were given the same moves beforehand. The valence-band top and the gap of 4.97 eV are DD-RSH-CAM's by our DFT code for the crystal's own cell, whose atoms were relaxed likewise, but on a k-mesh and with its symmetry kept. That widened the gap by 0.08 eV. DD-RSH-CAM's share of exact exchange falls from 100% at short range to 20% at long range, which is the inverse of the crystal's electronic permittivity, and is half way between at 0.4 Å.", "At each structure's end our DFT code searched for a lower electronic state, with the net spin free. The atoms were held in that search, so it can miss a state that is lower only once they have moved. For the states that count it found none more than 0.03 eV lower.", "At a charge of +2 the defect was also relaxed from the structure and spin that it has in HSE06, which gave the state that counts, whose gain on relaxing is from there. At a charge of 0 the defect was also relaxed from the structure and spin that it has in HSE06, which gave no clearly lower state that it holds tightly.", "As the Fermi level rises through the gap, the defect's charge goes from +2 to 0. (+2/0) lies 1.82 eV above the valence-band top and 3.15 eV below the conduction-band bottom. It takes more than one electron at once (negative U), and there the charge +1 lies 1.24 eV higher.", "Counting from the valence-band top, the study from r²SCAN's energies, in HSE06's gap of 4.2 eV, has no level in the gap.", "At a charge of 0, it has 6 O at 2.58 to 2.93 Å and 3 Te at 2.73 to 3.07 Å, and 2 O atoms have moved 0.7 to 1.0 Å away from it. At a charge of +2, it has 7 O at 2.64 to 3.08 Å and 3 Te at 2.78 to 3.19 Å, and one O atom has moved 2.6 Å away from it.", "The defect's own relaxation in DD-RSH-CAM gained 0.16 eV at +2, 0.24 eV at +1 and 0.18 eV at 0.", "These further numbers aren't settled. States at a charge of +2 and −2 aren't counted, since a rearrangement reached the far half of the cell before the hybrid's own relaxation. Another state at a charge of +2 isn't counted, since in the hybrid even the atoms far from the defect moved a long way. If they are counted, then by DD-RSH-CAM's own states, at +2, +1, 0 and −2, (0/−2) lies 1.54 eV below the conduction-band bottom, the uncounted state at a charge of +2 misses being stable by 1.30 eV and the uncounted state at a charge of +2 misses being stable by 1.82 eV.", "At a charge of +2 it has in effect taken one O's site in the first supercell, so the atom without a site is the host's."]}, "run_times": ["HSE06 single point, with a search for lower states, in our DFT code (48 atoms): 151 s on 8 vCPUs (AMD EPYC).", "HSE06 relaxation, with a search for lower states, in our DFT code, 8 runs (48 to 49 atoms): 140 to 1,873 s each on 8 vCPUs (AMD EPYC, Intel Xeon).", "HSE06 band edges of the host in our DFT code (12 atoms): 13 s on 16 vCPUs (AMD EPYC).", "HSE06 relaxation of the host's own cell in our DFT code (12 atoms): 64 s on 8 vCPUs (Intel Xeon).", "HSE06 band edges of the host in our DFT code (12 atoms): 73 s on 8 vCPUs (Intel Xeon).", "DD-RSH-CAM single point, with a search for lower states, in our DFT code (48 atoms): 201 s on 8 vCPUs (AMD EPYC).", "DD-RSH-CAM relaxation, with a search for lower states, in our DFT code, 9 runs (48 to 49 atoms): 189 to 1,897 s each on 8 vCPUs (AMD EPYC, Intel Xeon).", "DD-RSH-CAM band edges of the host in our DFT code (12 atoms): 32 s on 16 vCPUs (AMD EPYC).", "DD-RSH-CAM relaxation of the host's own cell in our DFT code (12 atoms): 380 s on 8 vCPUs (Intel Xeon).", "DD-RSH-CAM band edges of the host in our DFT code (12 atoms): 66 s on 8 vCPUs (AMD EPYC)."]}